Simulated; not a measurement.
{"formula": "ZrN", "space_group": "Fm-3m", "property": "dilute substitutional solute", "of": {"solute": "F", "on_the_site_of": "N"}, "method": {"name": "r²SCAN supercell, relaxed in a fixed cell and corrected for its strain", "program": "dft", "known_error": "In pure non-magnetic metals, plain r²SCAN missed 22 measured heats of solution by 0.13 eV on average and up to 0.5, 32 changes of volume by 0.6 Å³ and up to 3.8, with transition metals' the worst, and 18 bindings with a vacancy by 0.07 eV and up to 0.2, and all three heats at saturation were 0.3 to 0.7 eV too high; no compound was checked."}, "notes": ["One atom of F took the place of one of N in a supercell of 54 atoms that repeats every 9.7 Å, and the atoms were relaxed in the fixed cell.", "The remaining notes are on the crystal's structure and ground state.", "A real form can lie above another if it is made at high pressure or temperature. DFT can also misrank two forms, as r²SCAN puts rutile above anatase, and hcp Co above bcc."], "structure": {"cell": {"a": 4.586}, "sites": [["Zr", "4a", 0, 0, 0], ["N", "4b", 0.5, 0.5, 0.5]], "relaxed_in": "r²SCAN", "starting_structure": "a measured one from the Crystallography Open Database"}, "values": {"replaces": "N", "heat_of_solution_from_its_element_eV": -3.29, "chemical_potential_of_the_replaced_atom_for_that_heat_from_its_element_eV": -3.43, "heat_of_solution_at_saturation_eV": 1.66, "change_of_volume_Å3_per_solute_atom": 4.1, "strongest_binding_with_a_neighbouring_vacancy_that_is_not_rare_at_that_chemical_potential_eV": -0.04, "that_vacancy_is_of": "N"}, "ground_state": {"method": "r²SCAN", "program": "dft", "energy_above_hull_meV_per_atom": 16, "magnetic_order": "none"}, "notes_on_the_results": {"notes": ["Its heat of solution on N is −3.29 eV, counted from F₂ molecules, so dissolving it gives off heat. That is for the growth of the host that favours the solute most, with a chemical potential, counted from the element at 0 K, of −3.43 eV for N, in equilibrium with solid Zr₈N₇ from OQMD. At saturation the heat on N is 1.66 eV, with chemical potentials, counted from the elements at 0 K, of −4.95 eV for F and −3.43 eV for N, in equilibrium with solid Zr₈N₇ from OQMD and solid ZrF₄ from the Materials Project. That heat depends on how stable solid Zr₈N₇ really is, for which only a predicted structure was used. The higher the heat at saturation, the less dissolves there. The other elements' sites weren't calculated, and may be cheaper.", "Relaxing moves the nearest atoms: 6 Zr by 0.18 Å outwards. The F stays on the site, and as nearest neighbours has 6 Zr at 2.47 Å. By the cell's stress and the host's bulk modulus, each atom of F would swell the crystal by 4.1 Å³, or 34% of a mean atom's volume. For the fixed cell's strain, 0.01 eV has been taken off its energy there. This state has no moments, and no run started with one on the solute.", "Its binding energy with a vacancy of N at 3.24 Å is −0.04 eV, so they repel. There the F, which is on N, moves 0.10 Å away from the empty site. With other neighbours it is 0.98 eV for Zr at 2.29 Å. Each is counted from the solute and the vacancy in cells of their own, with every cell corrected for its strain. A lone vacancy takes 0.20 eV on N and 2.11 eV on Zr, in the growth for which the heat of solution is given. The vacancies' order may differ at other chemical potentials. No other form of a vacancy was sought, such as one in which another element's atom has moved in or two neighbours have bonded, and that can be much cheaper. A kind that takes over 0.3 eV more than the cheapest is rare, and its binding doesn't count.", "No site between the atoms was calculated. The cell without a vacancy was relaxed again after the F had been pushed 0.3 Å off its place, so that no symmetry could hold it. That gained no more than 0.02 eV. The cells with a vacancy kept their starting symmetry. A lower form may still have been missed. Zero-point motion and the entropy of vibrations are left out.", "The remaining notes are on the crystal's structure and ground state.", "The crystal lies 16 meV per atom above another structure of this formula, one from our own calculations in space group P6_3/mmc."]}, "run_times": {"this_property": ["Choice of a supercell: 4 s on 16 vCPUs (AMD EPYC).", "r²SCAN single point, 3 runs (2 atoms, 18×18×18 k-mesh): 5 s each on 4 vCPUs (AMD EPYC), summing to 15 s.", "r²SCAN single point, 10 runs: from 12 s (53 atoms, 3×3×3 k-mesh, spin-polarised) to 96 s (53 atoms, 6×6×6 k-mesh) on 16 vCPUs, summing to 5.7 min.", "r²SCAN relaxation in a fixed cell, 11 runs (3×3×3 k-mesh): from 7 s (54 atoms, 4 steps) to 3.6 min (54 atoms, 5 steps) on 16 vCPUs, summing to 6.7 min.", "Together these used 3.3 vCPU-hours.", "Its runs, timed or not, include those on the perfect crystal, but not any shared ones behind its elements' energies and its competing phases."]}}